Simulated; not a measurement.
{"formula": "Na5Nd4Ge4O16F", "space_group": "I-4", "property": "piezoelectric response", "method": {"name": "r²SCAN, from the Berry phases and stresses of strained cells, the Born charges and the vibrations at Γ, at 0 K", "program": "our DFT code", "known_error": "In our tests of r²SCAN on three crystals like wurtzite, d₃₃ was 2 to 20% from the measured one, and a soft crystal's coefficients, or those whose electrons' and atoms' parts largely cancel, can be much further off; none of those tests used our PAW files with 4f in the core."}, "notes": ["The coefficients are the independent ones of one domain, in Voigt's notation, with x along a and y in the plane of a and b. e is for a held strain, and d for a free crystal. Both change sign in the inverted crystal.", "The remaining notes are on the crystal's structure and ground state.", "Nd is calculated as trivalent, with its 4f electrons held in the core, so their moment and levels are left out. Its PAW file is pslibrary's, regenerated with an added f projector that was set by agreement with VASP.", "The gap in r²SCAN is usually too narrow, but the 4f levels that are left out, above all Pr's and Tb's, can really lie inside a wide gap, and make the real one narrower still."], "structure": {"cell": {"a": 12.043, "c": 5.692}, "sites": [["Na", "2a", 0, 0, 0], ["Na", "8g", 0.0873, 0.3953, 0.4749], ["Nd", "8g", 0.1156, 0.8182, 0.4741], ["Ge", "8g", 0.1026, 0.2479, 0.9894], ["O", "8g", 0.0345, 0.2167, 0.7249], ["O", "8g", 0.0463, 0.1731, 0.2234], ["O", "8g", 0.1071, 0.3912, 0.0412], ["O", "8g", 0.2044, 0.7603, 0.078], ["F", "2b", 0, 0, 0.5]], "relaxed_in": "r²SCAN", "starting_structure": "a calculated one from the Materials Project"}, "values": {"largest_longitudinal_e_C_per_m2": 0.14, "largest_longitudinal_d_pC_per_N": 1.8, "largest_shear_d_pC_per_N": 6.1, "size_of_hydrostatic_d_pC_per_N": 0.0, "largest_longitudinal_g_mV_m_per_N": 15.9, "largest_thickness_coupling_k2_percent": 0.1, "largest_shear_thickness_coupling_k2_percent": 0.4, "largest_clamped_film_e31f_C_per_m2": 0.23, "largest_harvesting_figure_GPa": 0.4, "e_C_per_m2": {"e14": -0.05, "e15": -0.05, "e31": -0.08, "e36": -0.2}, "d_pC_per_N": {"d14": -1.3, "d15": -1.1, "d31": -1.3, "d36": -5.5}, "elastic_constants_GPa": {"C11": 139, "C12": 73.9, "C13": 62.8, "C33": 156, "C44": 43.0, "C66": 35.8, "C16": -0.8}}, "ground_state": {"method": "r²SCAN", "program": "our DFT code", "energy_above_hull_meV_per_atom": 4, "magnetic_order_without_4f_moments": "none"}, "notes_on_the_results": {"notes": ["The longitudinal e is largest in size along (x, y, z) = (0.71, 0.41, 0.58), at −0.14 C/m². Of that, −0.01 comes from the electrons with the atoms held, and −0.13 from the atoms' shifts, to which the vibration at 107 cm⁻¹ (75% Na and 15% O, by kinetic energy) gives −0.07.", "A plate's most nearly longitudinal thickness vibration has a coupling k² of up to 0.1%, with the plate's normal along (x, y, z) = (0.73, 0.42, 0.54). Along it, the static permittivity with the cell held is 12.7, and the stiffness against stretching is 145 GPa. A shear thickness vibration's k² is up to 0.4%, with the normal along (x, y, z) = (0.16, 0.74, 0.65). Its motion is along (x, y, z) = (0.94, −0.32, 0.12), with an e of 0.14 C/m² in size and a stiffness at zero field of 38.1 GPa. The static permittivity along that normal is 13.4.", "In a film that its substrate holds in the plane, the transverse coefficient e₃₁,f, which is the charge on its faces for a stretch in the plane, is up to 0.23 C/m² in size, with the film's normal along (x, y, z) = (0.46, 0.27, 0.84). With that normal, e₃₁,f is +0.23 C/m² for a stretch along (x, y, z) = (−0.56, 0.83, 0.04), against −0.06 for one across that. Of the +0.23, +0.02 comes from the electrons with the atoms held, and +0.21 from the atoms' shifts, to which the vibration at 107 cm⁻¹ (75% Na and 15% O, by kinetic energy) gives +0.19. The harvesting figure e₃₁,f²/ε is up to 0.40 GPa, with the normal along (x, y, z) = (0.53, 0.31, 0.79), where the film's relative permittivity is 14.4.", "In size, the largest longitudinal d is 1.8 pC/N, along (x, y, z) = (0.71, 0.40, 0.58). The largest voltage coefficient g of a plate with electrodes on its faces, which is d over the free crystal's permittivity, both along its normal, is 15.9 mV m/N, along (x, y, z) = (0.74, 0.42, 0.53). The largest shear coefficient of any cut is 6.1 pC/N in size, with the field along c, and the shear in the plane normal to the field. The crystal isn't polar, so an equal pressure on all sides gives no polarisation."]}, "run_times": {"this_property": ["Our DFT code, r²SCAN DFPT Γ-point phonons, permittivity and Born charges with their ground state (30 atoms, 24 k-points, 24-point k-mesh for the field's response in a reduced basis): 31 min on 16 vCPUs (Intel Xeon).", "Our DFT code, r²SCAN single point with Berry-phase polarisation, 5 runs (30 atoms, 5×5×5 k-mesh): 38 s to 2.0 min each on 16 vCPUs (Intel Xeon), summing to 6.4 min.", "Together these used 9.9 vCPU-hours."]}}